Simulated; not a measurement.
{"formula": "Co3Si", "space_group": "P6_3/mmc", "property": "surface energy and work function", "of": {"face": "(1 0 -1 0)", "termination": "CoSi, with 2 Co at 0.71 Å beneath it as cut"}, "method": {"name": "r²SCAN on a slab", "program": "dft", "known_error": "In our r²SCAN tests on four faces of Fe and Ni, work functions were 0.25 to 1.0 eV too low, and Fe's mean surface energy matched measurement; other magnets' are untested."}, "notes": ["The slab was started in the crystal's magnetic order, and no other was tried at the face.", "The surface stress is rough: in our test on one face of a metal, it went from 0.8 to 1.9 N/m with the mesh and the thickness.", "The moments are sizes, for each element's outermost atoms, however deep those lie. Each is within a sphere whose radius is about 0.4 of its atom's shortest bond, so a change in that bond at the face changes the value by that alone.", "The cut breaks 40.2 Co–Si (2.46 Å) and 20.1 Co–Co (2.42 Å) bonds per nm², for the two new faces together.", "The slab is bare and stoichiometric. A learned potential (PET-OMat) chose its cut and starting positions, from which r²SCAN relaxed it. A reconstruction may have been missed, and no other thickness was tried.", "The remaining notes are on the crystal's structure and ground state.", "A real form can lie above another if it is made at high pressure or temperature. DFT can also misrank two forms, as r²SCAN puts rutile above anatase, and hcp Co above bcc.", "r²SCAN puts the magnetic metals Cr, Fe and Co too low in energy beside many of their compounds, so one that has been made can seem unstable, most of all where that element is among its competing phases.", "r²SCAN can give a metal moments that are too large, or that the real one lacks, and can choose the wrong order."], "structure": {"cell": {"a": 4.91, "c": 4.058}, "sites": [["Co", "6h", 0.8311, 0.6622, 0.25], ["Si", "2c", "1/3", "2/3", 0.25]], "relaxed_in": "r²SCAN", "starting_structure": "a calculated one from the Materials Project", "slab": {"atoms": 24, "thickness_A": 12.8, "surface_cell": {"a": 4.06, "b": 4.91, "gamma": 90.0}}}, "values": {"surface_energy_J_per_m2": 1.77, "work_function_eV": 4.73, "tensile_surface_stress_averaged_over_directions_N_per_m": 1.8, "outer_atoms_move_out_from_slab_middle_A": {"Si": -0.09, "Co": -0.18}, "moment_within_spheres_of_topmost_atoms_μB": {"Co": 2.03}, "their_moment_within_spheres_in_the_crystal_μB": {"Co": 1.43}}, "ground_state": {"method": "r²SCAN", "program": "dft", "energy_above_hull_meV_per_atom": 96, "magnetic_order": "ferromagnetic"}, "notes_on_the_results": {"notes": ["The remaining notes are on the crystal's structure and ground state.", "The crystal lies 96 meV per atom above another structure of this formula, one built by analogy with a form of Fe₃Si, in space group Fm-3m."]}, "run_times": {"this_property": ["The learned potential PET-OMat, first guess at the structure, which DFT may not use (8 atoms): 9 s on 4 vCPUs (Intel Xeon).", "The learned potential PET-OMat, screening and relaxations of candidate slabs, 3 runs (at most 96 atoms): from 27 s (1 face) to 1.7 min (12 faces) on 16 vCPUs, summing to 3.0 min.", "r²SCAN relaxation in a fixed cell, 4 runs (spin-polarised, cell with vacuum): from 5.7 min (24 atoms, 72 k-points, 5 steps) to 17 min (24 atoms, 64 k-points, 5 steps) on 16 vCPUs (AMD EPYC), summing to 42 min.", "r²SCAN single point, 6 runs (spin-polarised): from 97 s (8 atoms, 2,464 k-points) to 11 min (24 atoms, 121 k-points, cell with vacuum) on 16 vCPUs, summing to 30 min.", "r²SCAN single point (8 atoms, 1,936 k-points, spin-polarised): 55 s on 4 vCPUs (AMD EPYC).", "r²SCAN relaxation in a fixed cell, with its SCF unconverged (24 atoms, 64 k-points, spin-polarised, cell with vacuum): 2.5 min on 16 vCPUs (Intel Xeon).", "Together these used 21 vCPU-hours.", "These runs were for 4 cuts of its faces together."]}}